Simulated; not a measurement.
{"formula": "KLiPbCl4", "space_group": "P2_1/m", "property": "effective masses", "method": {"name": "r²SCAN+rVV10 without spin–orbit coupling or phonons, as the bare bands' conductivity masses, averaged over each edge's carriers at 300 K", "program": "The DFT code and BoltzTraP2 26.3.1", "known_error": "Without spin–orbit coupling, masses in compounds of Tl, Pb, Bi, Po or At can be far off, and in our tests on two lead chalcogenides were about four times the measured ones or more."}, "notes": ["A carrier's mass is the harmonic mean over directions.", "The distance to the next band is the least at one k-point, among the states within 0.1 eV of the edge.", "Spin–orbit coupling on its heavy atoms can change the masses markedly.", "Coordinates of k are in the reciprocal axes of the conventional cell.", "The remaining notes are on the crystal's structure and ground state.", "Without spin–orbit coupling, the gap in r²SCAN+rVV10 of a halide of Tl or Pb is typically about 10% too narrow.", "With spin–orbit coupling a gap in r²SCAN+rVV10 is usually too narrow, so it needn't be nearer the real one than the gap without."], "structure": {"cell": {"a": 6.677, "b": 6.757, "c": 8.473, "beta": 108.54}, "sites": [["K", "2e", 0.2399, 0.25, 0.435], ["Li", "2e", 0.7253, 0.25, 0.807], ["Pb", "2e", 0.272, 0.25, 0.9415], ["Cl", "2e", 0.93, 0.25, 0.6377], ["Cl", "2e", 0.9281, 0.25, 0.0822], ["Cl", "4f", 0.5139, 0.4957, 0.2368]], "relaxed_in": "r²SCAN+rVV10", "starting_structure": "a calculated one from the Alexandria database"}, "values": {"electron_mass_mₑ": 1.5, "electron_masses_by_direction_mₑ": {"along b": 0.8, "at 3° from c": 1.8, "at 3° from the normal to the bc plane": 4.2}, "electron_density_of_states_mass_mₑ": 2.7, "effective_density_of_conduction_states_at_300_K_per_cm3": 1.1e+20, "conduction_bottom_at": "near k = (0.5, 0.34, 0)", "distance_to_the_next_conduction_band_eV": 0.02, "hole_mass_mₑ": 2.4, "hole_masses_by_direction_mₑ": {"at 3° from [101]": 1.9, "along b": 1.9, "at 17° from [10−1]": 5.7}, "hole_density_of_states_mass_mₑ": 3.7, "effective_density_of_valence_states_at_300_K_per_cm3": 1.8e+20, "valence_top_at": "near k = (0.01, 0.35, 0.49)", "distance_to_the_next_valence_band_eV": 0.0}, "ground_state": {"method": "r²SCAN+rVV10", "program": "dft", "energy_above_hull_meV_per_atom": 44, "magnetic_order": "none"}, "run_times": {"this_property": ["r²SCAN+rVV10 single point with band energies, 6 runs (14 atoms, 24 k-points): from 10 s (bands at 48 k-points) to 21 s (bands at 320 k-points) on 16 vCPUs (Intel Xeon), summing to 99 s.", "r²SCAN+rVV10 single point with band energies (14 atoms, 24 k-points, bands at 2 k-points): 12 s on 4 vCPUs (Intel Xeon).", "BoltzTraP2, band interpolation and Boltzmann transport (14 atoms, 7 bands, 789 irreducible k-points): 25 s on 4 vCPUs (Intel Xeon).", "Together these used 29 vCPU-minutes."]}}